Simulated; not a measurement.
{"material": "amorphous Nb₀.₇Hf₀.₃O₂.₃₅ on GaN", "family": "amorphous insulators on GaN and silicon carbide", "design": {"channel": "GaN", "host": "Nb", "guest": "Hf", "share": 0.3, "nitrogen": 0}, "what": "one periodic stack of amorphous Nb₀.₇Hf₀.₃O₂.₃₅ and GaN(0001), with two interfaces", "formula": "Ga120Hf9Nb22H18N120O82", "method": "Quenched from the melt with the learned potential PET-MAD, and partly relaxed in r²SCAN with the channel's inner planes held. The barriers use this stack's line-up, HSE06 edges for the channel, and dielectric-dependent PBE0 edges for the vibrating glass. The channel is two mirrored halves, whose backs are capped with hydrogen and face each other across a gap.", "check_against_measurements": {"summary": "Barriers for holes were compared with 18 photoemission values from three groups, mostly of simple oxides on GaN. A change of insulator within one group's values was 0.63 eV off, against 1.03 eV for predicting no change, but among the metal oxides alone it was hardly better than predicting no change. Barriers for electrons failed the same check (1.6 eV off, no better than no change), and oxynitrides, the interface's own dipole and the other properties are unchecked.", "properties": {"barrier for holes": {"bar": "missed, with an error in a change of 0.63 eV, where 0.5 was allowed and predicting no change gives 1.03", "least_change_taken_as_resolved": "0.65 eV"}}, "failed": {"barrier for electrons": "an error in a change of 1.63 eV, against a bar of 0.50 and 1.60 for predicting no change"}}, "known_limit": "Against 12 measured cases on GaN and SiC, ten of this method's conduction edges were within about 0.8 eV, as often high as low. MgO's was about 3 eV too low, and that of an oxide of Al and Ti 1.5 eV too high. So a change in the barrier for electrons between insulators was no better than predicting none.", "caveats": ["By our own rule, a cell is partly crystallised if its cations' strongest Bragg peak is over half a perfect crystal's. Glassy ones have 0.15 to 0.4 of it, and some lie between.", "The hybrid's gaps of these glasses can miss those of real films by about 2 eV either way. Silica's is 9.9 eV against a measured 8.9 (Afanas'ev and Stesmans, 2000), and MgO's barriers on GaN are 2.3 eV for holes and 0.1 for electrons, against a measured 1.2 and 2.8 (Supardan and colleagues, 2019)."], "quench_ps": 13.8, "partly_crystallised": false, "strongest_bragg_peak_of_the_cations": 0.295, "barriers_ev": {"electrons": 1.024, "holes": 1.364}, "r2scan_gap_at_one_k_point_ev": 2.172, "largest_force_left_ev_angstrom": 0.416, "structure_from_learned_potential": {"lattice_angstrom": [[9.567, 5.524, 0.0], [-9.567, 5.524, 0.0], [0.0, 0.0, 50.56]], "sites_fractional": [["Ga", 0.0009, 0.5021, 0.5547], ["Ga", 0.1673, 0.8345, 0.5555], ["Ga", 0.9978, 0.0052, 0.5572], ["Ga", 0.1673, 0.3352, 0.5547], ["Ga", 0.3308, 0.6653, 0.5531], ["Ga", 0.3314, 0.1672, 0.5544], ["Ga", 0.4954, 0.4984, 0.5566], ["Ga", 0.6659, 0.8322, 0.5547], ["Ga", 0.4981, 0.9981, 0.5541], ["Ga", 0.6642, 0.3337, 0.553], ["Ga", 0.8339, 0.6691, 0.5537], ["Ga", 0.8365, 0.1712, 0.5524], ["N", 0.1666, 0.6696, 0.5415], ["N", 0.3332, 0.0008, 0.5427], ["N", 0.165, 0.1669, 0.5421], ["N", 0.333, 0.5009, 0.542], ["N", 0.4994, 0.833, 0.5421], ["N", 0.4976, 0.3344, 0.5421], ["N", 0.6634, 0.6633, 0.5429], ["N", 0.83, 0.9997, 0.542], ["N", 0.6644, 0.1645, 0.5416], ["N", 0.8321, 0.5002, 0.542], ["N", 0.0024, 0.8398, 0.543], ["N", 0.0033, 0.338, 0.5414], ["Ga", 0.1665, 0.6672, 0.5033], ["Ga", 0.333, 1.0, 0.5037], ["Ga", 0.1658, 0.1662, 0.5038], ["Ga", 0.3334, 0.4997, 0.5036], ["Ga", 0.5003, 0.8334, 0.5035], ["Ga", 0.4993, 0.3338, 0.5036], ["Ga", 0.6656, 0.6655, 0.5039], ["Ga", 0.8333, 0.9995, 0.5036], ["Ga", 0.6662, 0.166, 0.5031], ["Ga", 0.8336, 0.5001, 0.5034], ["Ga", 0.0011, 0.8354, 0.5041], ["Ga", 0.0013, 0.3347, 0.5032], ["N", 0.0, 0.5, 0.4909], ["N", 0.1667, 0.8333, 0.4909], ["N", 0.0, 0.0, 0.4909], ["N", 0.1667, 0.3333, 0.4909], ["N", 0.3333, 0.6667, 0.4909], ["N", 0.3333, 0.1667, 0.4909], ["N", 0.5, 0.5, 0.4909], ["N", 0.6667, 0.8333, 0.4909], ["N", 0.5, 0.0, 0.4909], ["N", 0.6667, 0.3333, 0.4909], ["N", 0.8333, 0.6667, 0.4909], ["N", 0.8333, 0.1667, 0.4909], ["Ga", 0.0, 0.5, 0.4522], ["Ga", 0.1667, 0.8333, 0.4522], ["Ga", 0.0, 0.0, 0.4522], ["Ga", 0.1667, 0.3333, 0.4522], ["Ga", 0.3333, 0.6667, 0.4522], ["Ga", 0.3333, 0.1667, 0.4522], ["Ga", 0.5, 0.5, 0.4522], ["Ga", 0.6667, 0.8333, 0.4522], ["Ga", 0.5, 0.0, 0.4522], ["Ga", 0.6667, 0.3333, 0.4522], ["Ga", 0.8333, 0.6667, 0.4522], ["Ga", 0.8333, 0.1667, 0.4522], ["N", 0.1667, 0.6667, 0.4395], ["N", 0.3333, 1.0, 0.4395], ["N", 0.1667, 0.1667, 0.4395], ["N", 0.3333, 0.5, 0.4395], ["N", 0.5, 0.8333, 0.4395], ["N", 0.5, 0.3333, 0.4395], ["N", 0.6667, 0.6667, 0.4395], ["N", 0.8333, 1.0, 0.4395], ["N", 0.6667, 0.1667, 0.4395], ["N", 0.8333, 0.5, 0.4395], ["N", 0.0, 0.8333, 0.4395], ["N", 1.0, 0.3333, 0.4395], ["Ga", 0.1667, 0.6667, 0.4008], ["Ga", 0.3333, 1.0, 0.4008], ["Ga", 0.1667, 0.1667, 0.4008], ["Ga", 0.3333, 0.5, 0.4008], ["Ga", 0.5, 0.8333, 0.4008], ["Ga", 0.5, 0.3333, 0.4008], ["Ga", 0.6667, 0.6667, 0.4008], ["Ga", 0.8333, 1.0, 0.4008], ["Ga", 0.6667, 0.1667, 0.4008], ["Ga", 0.8333, 0.5, 0.4008], ["Ga", 0.0, 0.8333, 0.4008], ["Ga", 1.0, 0.3333, 0.4008], ["N", 0.0, 0.5, 0.3882], ["N", 0.1667, 0.8333, 0.3882], ["N", 0.0, 0.0, 0.3882], ["N", 0.1667, 0.3333, 0.3882], ["N", 0.3333, 0.6667, 0.3882], ["N", 0.3333, 0.1667, 0.3882], ["N", 0.5, 0.5, 0.3882], ["N", 0.6667, 0.8333, 0.3882], ["N", 0.5, 0.0, 0.3882], ["N", 0.6667, 0.3333, 0.3882], ["N", 0.8333, 0.6667, 0.3882], ["N", 0.8333, 0.1667, 0.3882], ["Ga", 0.0, 0.5, 0.3495], ["Ga", 0.1667, 0.8333, 0.3495], ["Ga", 0.0, 0.0, 0.3495], ["Ga", 0.1667, 0.3333, 0.3495], ["Ga", 0.3333, 0.6667, 0.3495], ["Ga", 0.3333, 0.1667, 0.3495], ["Ga", 0.5, 0.5, 0.3495], ["Ga", 0.6667, 0.8333, 0.3495], ["Ga", 0.5, 0.0, 0.3495], ["Ga", 0.6667, 0.3333, 0.3495], ["Ga", 0.8333, 0.6667, 0.3495], ["Ga", 0.8333, 0.1667, 0.3495], ["N", 0.1667, 0.6667, 0.3368], ["N", 0.3333, 1.0, 0.3368], ["N", 0.1667, 0.1667, 0.3368], ["N", 0.3333, 0.5, 0.3368], ["N", 0.5, 0.8333, 0.3368], ["N", 0.5, 0.3333, 0.3368], ["N", 0.6667, 0.6667, 0.3368], ["N", 0.8333, 1.0, 0.3368], ["N", 0.6667, 0.1667, 0.3368], ["N", 0.8333, 0.5, 0.3368], ["N", 0.0, 0.8333, 0.3368], ["N", 1.0, 0.3333, 0.3368], ["H", 0.3333, 1.0, 0.3166], ["H", 0.1667, 0.1667, 0.3166], ["H", 0.3333, 0.5, 0.3166], ["H", 0.5, 0.8333, 0.3166], ["H", 0.6667, 0.6667, 0.3166], ["H", 0.6667, 0.1667, 0.3166], ["H", 0.8333, 0.5, 0.3166], ["H", 0.0, 0.8333, 0.3166], ["H", 1.0, 0.3333, 0.3166], ["Ga", 0.0012, 0.5034, 0.9999], ["Ga", 0.1682, 0.8368, 0.999], ["Ga", 0.0037, 0.0011, 0.0], ["Ga", 0.1694, 0.3405, 0.0005], ["Ga", 0.3355, 0.6698, 0.9999], ["Ga", 0.3352, 0.169, 0.9986], ["Ga", 0.5025, 0.5021, 0.0015], ["Ga", 0.6666, 0.8334, 0.9991], ["Ga", 0.5025, 0.0016, 0.0003], ["Ga", 0.6665, 0.3323, 0.0002], ["Ga", 0.8357, 0.6692, 0.0005], ["Ga", 0.8361, 0.1691, 0.9999], ["N", 0.1673, 0.6705, 0.0124], ["N", 0.3331, 0.0025, 0.0122], ["N", 0.1685, 0.1711, 0.0119], ["N", 0.3364, 0.5052, 0.0136], ["N", 0.502, 0.8341, 0.0128], ["N", 0.5008, 0.3317, 0.0128], ["N", 0.6705, 0.6693, 0.0126], ["N", 0.8362, 0.0008, 0.0126], ["N", 0.6691, 0.1679, 0.0127], ["N", 0.8328, 0.4998, 0.0123], ["N", 0.0029, 0.8353, 0.0128], ["N", 0.0014, 0.3378, 0.0126], ["Ga", 0.167, 0.6676, 0.051], ["Ga", 0.333, 0.0003, 0.0508], ["Ga", 0.1671, 0.1673, 0.0509], ["Ga", 0.3337, 0.5011, 0.0516], ["Ga", 0.5004, 0.8332, 0.0511], ["Ga", 0.4998, 0.3324, 0.0513], ["Ga", 0.6675, 0.6677, 0.0512], ["Ga", 0.8337, 0.9998, 0.0509], ["Ga", 0.6671, 0.1666, 0.0512], ["Ga", 0.8333, 0.4998, 0.0511], ["Ga", 0.0009, 0.8338, 0.0513], ["Ga", 0.0002, 0.3339, 0.0512], ["N", 0.0, 0.5, 0.064], ["N", 0.1667, 0.8333, 0.064], ["N", 0.0, 0.0, 0.064], ["N", 0.1667, 0.3333, 0.064], ["N", 0.3333, 0.6667, 0.064], ["N", 0.3333, 0.1667, 0.064], ["N", 0.5, 0.5, 0.064], ["N", 0.6667, 0.8333, 0.064], ["N", 0.5, 0.0, 0.064], ["N", 0.6667, 0.3333, 0.064], ["N", 0.8333, 0.6667, 0.064], ["N", 0.8333, 0.1667, 0.064], ["Ga", 0.0, 0.5, 0.1027], ["Ga", 0.1667, 0.8333, 0.1027], ["Ga", 0.0, 0.0, 0.1027], ["Ga", 0.1667, 0.3333, 0.1027], ["Ga", 0.3333, 0.6667, 0.1027], ["Ga", 0.3333, 0.1667, 0.1027], ["Ga", 0.5, 0.5, 0.1027], ["Ga", 0.6667, 0.8333, 0.1027], ["Ga", 0.5, 0.0, 0.1027], ["Ga", 0.6667, 0.3333, 0.1027], ["Ga", 0.8333, 0.6667, 0.1027], ["Ga", 0.8333, 0.1667, 0.1027], ["N", 0.1667, 0.6667, 0.1154], ["N", 0.3333, 1.0, 0.1154], ["N", 0.1667, 0.1667, 0.1154], ["N", 0.3333, 0.5, 0.1154], ["N", 0.5, 0.8333, 0.1154], ["N", 0.5, 0.3333, 0.1154], ["N", 0.6667, 0.6667, 0.1154], ["N", 0.8333, 1.0, 0.1154], ["N", 0.6667, 0.1667, 0.1154], ["N", 0.8333, 0.5, 0.1154], ["N", 0.0, 0.8333, 0.1154], ["N", 1.0, 0.3333, 0.1154], ["Ga", 0.1667, 0.6667, 0.1541], ["Ga", 0.3333, 1.0, 0.1541], ["Ga", 0.1667, 0.1667, 0.1541], ["Ga", 0.3333, 0.5, 0.1541], ["Ga", 0.5, 0.8333, 0.1541], ["Ga", 0.5, 0.3333, 0.1541], ["Ga", 0.6667, 0.6667, 0.1541], ["Ga", 0.8333, 1.0, 0.1541], ["Ga", 0.6667, 0.1667, 0.1541], ["Ga", 0.8333, 0.5, 0.1541], ["Ga", 0.0, 0.8333, 0.1541], ["Ga", 1.0, 0.3333, 0.1541], ["N", 0.0, 0.5, 0.1668], ["N", 0.1667, 0.8333, 0.1668], ["N", 0.0, 0.0, 0.1668], ["N", 0.1667, 0.3333, 0.1668], ["N", 0.3333, 0.6667, 0.1668], ["N", 0.3333, 0.1667, 0.1668], ["N", 0.5, 0.5, 0.1668], ["N", 0.6667, 0.8333, 0.1668], ["N", 0.5, 0.0, 0.1668], ["N", 0.6667, 0.3333, 0.1668], ["N", 0.8333, 0.6667, 0.1668], ["N", 0.8333, 0.1667, 0.1668], ["Ga", 0.0, 0.5, 0.2055], ["Ga", 0.1667, 0.8333, 0.2055], ["Ga", 0.0, 0.0, 0.2055], ["Ga", 0.1667, 0.3333, 0.2055], ["Ga", 0.3333, 0.6667, 0.2055], ["Ga", 0.3333, 0.1667, 0.2055], ["Ga", 0.5, 0.5, 0.2055], ["Ga", 0.6667, 0.8333, 0.2055], ["Ga", 0.5, 0.0, 0.2055], ["Ga", 0.6667, 0.3333, 0.2055], ["Ga", 0.8333, 0.6667, 0.2055], ["Ga", 0.8333, 0.1667, 0.2055], ["N", 0.1667, 0.6667, 0.2181], ["N", 0.3333, 1.0, 0.2181], ["N", 0.1667, 0.1667, 0.2181], ["N", 0.3333, 0.5, 0.2181], ["N", 0.5, 0.8333, 0.2181], ["N", 0.5, 0.3333, 0.2181], ["N", 0.6667, 0.6667, 0.2181], ["N", 0.8333, 1.0, 0.2181], ["N", 0.6667, 0.1667, 0.2181], ["N", 0.8333, 0.5, 0.2181], ["N", 0.0, 0.8333, 0.2181], ["N", 1.0, 0.3333, 0.2181], ["H", 0.3333, 1.0, 0.2383], ["H", 0.1667, 0.1667, 0.2383], ["H", 0.3333, 0.5, 0.2383], ["H", 0.5, 0.8333, 0.2383], ["H", 0.6667, 0.6667, 0.2383], ["H", 0.6667, 0.1667, 0.2383], ["H", 0.8333, 0.5, 0.2383], ["H", 0.0, 0.8333, 0.2383], ["H", 1.0, 0.3333, 0.2383], ["O", 0.7236, 0.9025, 0.6922], ["Nb", 0.9853, 0.6526, 0.9399], ["O", 0.6443, 0.2991, 0.5889], ["Nb", 0.6651, 0.8587, 0.6256], ["O", 0.0693, 0.4601, 0.8408], ["Nb", 0.3254, 0.7945, 0.6136], ["O", 0.0157, 0.5256, 0.9628], ["O", 0.1874, 0.6959, 0.6374], ["O", 0.3191, 0.1725, 0.9619], ["O", 0.1206, 0.3889, 0.7878], ["O", 0.3286, 0.6745, 0.5901], ["O", 0.6855, 0.3394, 0.6814], ["Nb", 0.7405, 0.0396, 0.7843], ["O", 0.1361, 0.0532, 0.8914], ["O", 0.199, 0.7156, 0.7143], ["O", 0.3243, 0.9933, 0.9189], ["Nb", 0.243, 0.2106, 0.8553], ["Nb", 0.9845, 0.6657, 0.6106], ["O", 0.8345, 0.5086, 0.9189], ["O", 0.8653, 0.6919, 0.5898], ["O", 0.4979, 0.8752, 0.9123], ["O", 0.4149, 0.9563, 0.8631], ["O", 0.1656, 0.8462, 0.9608], ["O", 0.2588, 0.3238, 0.8828], ["O", 0.3461, 0.9002, 0.8108], ["O", 0.8451, 0.4993, 0.631], ["O", 0.6449, 0.1933, 0.9056], ["O", 0.8469, 0.2192, 0.5883], ["Hf", 0.3624, 0.3669, 0.9412], ["O", 0.4981, 0.4857, 0.9663], ["O", 0.6522, 0.8063, 0.5908], ["O", 0.7732, 0.0486, 0.625], ["O", 0.4995, 0.9467, 0.713], ["O", 0.8538, 0.1645, 0.9642], ["O", 0.1965, 0.3884, 0.9649], ["Hf", 0.0582, 0.2229, 0.9002], ["O", 0.4111, 0.6489, 0.6997], ["O", 0.3173, 0.1024, 0.807], ["O", 0.1655, 0.2257, 0.6345], ["O", 0.4852, 0.8306, 0.6352], ["O", 0.663, 0.2115, 0.6392], ["Hf", 0.8301, 0.0064, 0.8453], ["O", 0.1353, 0.1636, 0.7476], ["O", 0.9448, 0.7862, 0.6919], ["O", 0.682, 0.8451, 0.9631], ["O", 0.0742, 0.4277, 0.7311], ["O", 0.6026, 0.0932, 0.7862], ["Nb", 0.6663, 0.3429, 0.9276], ["O", 0.7509, 0.7925, 0.6471], ["Nb", 0.0842, 0.3056, 0.7547], ["O", 0.6777, 0.9163, 0.7566], ["Nb", 0.6684, 0.1655, 0.6059], ["O", 0.1243, 0.0132, 0.8423], ["O", 0.982, 0.5296, 0.678], ["O", 0.0148, 0.5402, 0.5899], ["O", 0.0424, 0.3763, 0.916], ["O", 0.2662, 0.9099, 0.6797], ["O", 0.8817, 0.1692, 0.8165], ["Hf", 0.8429, 0.0035, 0.9477], ["O", 0.9749, 0.0388, 0.5914], ["O", 0.4508, 0.463, 0.5922], ["O", 0.0126, 0.7777, 0.6408], ["O", 0.874, 0.6705, 0.9644], ["Nb", 0.2869, 0.9732, 0.8388], ["O", 0.2889, 0.0782, 0.7177], ["O", 0.6887, 0.0165, 0.8666], ["O", 0.1657, 0.3276, 0.591], ["O", 0.1655, 0.1996, 0.9294], ["O", 0.1818, 0.8252, 0.5928], ["Nb", 0.7649, 0.7583, 0.6871], ["O", 0.2936, 0.4174, 0.7393], ["Nb", 0.2799, 0.5841, 0.7255], ["O", 0.4312, 0.2189, 0.7613], ["O", 0.0112, 0.8108, 0.914], ["Nb", 0.8503, 0.3865, 0.657], ["Hf", 0.177, 0.0208, 0.9358], ["O", 0.4849, 0.9907, 0.9649], ["Nb", 0.4072, 0.0461, 0.7833], ["O", 0.6695, 0.3219, 0.9631], ["Hf", 0.082, 0.7399, 0.674], ["Nb", 0.5459, 0.3816, 0.6752], ["Nb", 0.183, 0.5129, 0.9388], ["Hf", 0.9964, 0.1927, 0.6142], ["O", 0.3846, 0.1654, 0.8553], ["O", 0.246, 0.3215, 0.8273], ["O", 0.6691, 0.6915, 0.7188], ["Nb", 0.324, 0.2377, 0.7357], ["O", 0.4478, 0.3224, 0.6426], ["O", 0.7295, 0.9159, 0.8114], ["O", 0.33, 0.5128, 0.9223], ["O", 0.0183, 0.1789, 0.858], ["O", 0.1642, 0.6705, 0.9238], ["O", 0.881, 0.0496, 0.9095], ["Hf", 0.353, 0.8563, 0.941], ["Nb", 0.0701, 0.3258, 0.8244], ["O", 0.5156, 0.3591, 0.9189], ["O", 0.3128, 0.9317, 0.7555], ["Nb", 0.0292, 0.8759, 0.877], ["O", 0.894, 0.172, 0.763], ["O", 0.0036, 0.9864, 0.9626], ["Nb", 0.5512, 0.0143, 0.8885], ["O", 0.1328, 0.8115, 0.8584], ["O", 0.5015, 0.9942, 0.5927], ["O", 0.4351, 0.3462, 0.7047], ["O", 0.867, 0.8587, 0.8619], ["O", 0.316, 0.6805, 0.9636], ["Hf", 0.5817, 0.8165, 0.7227], ["O", 0.6436, 0.5689, 0.6718], ["Nb", 0.3222, 0.915, 0.7153], ["O", 0.3999, 0.7092, 0.7487], ["O", 0.9456, 0.3062, 0.6426], ["O", 0.3174, 0.1668, 0.5912], ["Nb", 0.3269, 0.3046, 0.6125]]}, "structure_after_r2scan": {"lattice_angstrom": [[9.567, 5.524, 0.0], [-9.567, 5.524, 0.0], [0.0, 0.0, 50.56]], "sites_fractional": [["Ga", 0.0016, 0.5011, 0.5549], ["Ga", 0.1696, 0.8328, 0.5548], ["Ga", 0.9988, 0.0018, 0.5571], ["Ga", 0.1681, 0.3326, 0.5551], ["Ga", 0.332, 0.6631, 0.5526], ["Ga", 0.3317, 0.1647, 0.5541], ["Ga", 0.4959, 0.4956, 0.557], ["Ga", 0.6667, 0.8303, 0.5545], ["Ga", 0.4997, 0.997, 0.5544], ["Ga", 0.6655, 0.3317, 0.5535], ["Ga", 0.8343, 0.6671, 0.5541], ["Ga", 0.8379, 0.1692, 0.5524], ["N", 0.1676, 0.6671, 0.5413], ["N", 0.3352, 0.9994, 0.5425], ["N", 0.1656, 0.1649, 0.5421], ["N", 0.334, 0.4981, 0.5421], ["N", 0.5004, 0.832, 0.5421], ["N", 0.4989, 0.3322, 0.5424], ["N", 0.6638, 0.6611, 0.543], ["N", 0.8316, 0.9981, 0.542], ["N", 0.6658, 0.1632, 0.5417], ["N", 0.8327, 0.4986, 0.5422], ["N", 0.0034, 0.8368, 0.543], ["N", 0.0044, 0.3369, 0.5417], ["Ga", 0.1665, 0.6668, 0.5032], ["Ga", 0.3335, 1.0, 0.5036], ["Ga", 0.1658, 0.1661, 0.5038], ["Ga", 0.3335, 0.4991, 0.5036], ["Ga", 0.5005, 0.8336, 0.5034], ["Ga", 0.4996, 0.3337, 0.5038], ["Ga", 0.6656, 0.665, 0.504], ["Ga", 0.8335, 0.9994, 0.5036], ["Ga", 0.6662, 0.1659, 0.5032], ["Ga", 0.8336, 0.5, 0.5036], ["Ga", 0.001, 0.8349, 0.5041], ["Ga", 0.0016, 0.3347, 0.5034], ["N", 0.0, 0.5, 0.4909], ["N", 0.1667, 0.8333, 0.4909], ["N", 0.0, 0.0, 0.4909], ["N", 0.1667, 0.3333, 0.4909], ["N", 0.3333, 0.6667, 0.4909], ["N", 0.3333, 0.1667, 0.4909], ["N", 0.5, 0.5, 0.4909], ["N", 0.6667, 0.8333, 0.4909], ["N", 0.5, 0.0, 0.4909], ["N", 0.6667, 0.3333, 0.4909], ["N", 0.8333, 0.6667, 0.4909], ["N", 0.8333, 0.1667, 0.4909], ["Ga", 0.0, 0.5, 0.4522], ["Ga", 0.1667, 0.8333, 0.4522], ["Ga", 0.0, 0.0, 0.4522], ["Ga", 0.1667, 0.3333, 0.4522], ["Ga", 0.3333, 0.6667, 0.4522], ["Ga", 0.3333, 0.1667, 0.4522], ["Ga", 0.5, 0.5, 0.4522], ["Ga", 0.6667, 0.8333, 0.4522], ["Ga", 0.5, 0.0, 0.4522], ["Ga", 0.6667, 0.3333, 0.4522], ["Ga", 0.8333, 0.6667, 0.4522], ["Ga", 0.8333, 0.1667, 0.4522], ["N", 0.1667, 0.6667, 0.4395], ["N", 0.3333, 1.0, 0.4395], ["N", 0.1667, 0.1667, 0.4395], ["N", 0.3333, 0.5, 0.4395], ["N", 0.5, 0.8333, 0.4395], ["N", 0.5, 0.3333, 0.4395], ["N", 0.6667, 0.6667, 0.4395], ["N", 0.8333, 1.0, 0.4395], ["N", 0.6667, 0.1667, 0.4395], ["N", 0.8333, 0.5, 0.4395], ["N", 0.0, 0.8333, 0.4395], ["N", 1.0, 0.3333, 0.4395], ["Ga", 0.1667, 0.6667, 0.4008], ["Ga", 0.3333, 1.0, 0.4008], ["Ga", 0.1667, 0.1667, 0.4008], ["Ga", 0.3333, 0.5, 0.4008], ["Ga", 0.5, 0.8333, 0.4008], ["Ga", 0.5, 0.3333, 0.4008], ["Ga", 0.6667, 0.6667, 0.4008], ["Ga", 0.8333, 1.0, 0.4008], ["Ga", 0.6667, 0.1667, 0.4008], ["Ga", 0.8333, 0.5, 0.4008], ["Ga", 0.0, 0.8333, 0.4008], ["Ga", 1.0, 0.3333, 0.4008], ["N", 0.0, 0.5, 0.3882], ["N", 0.1667, 0.8333, 0.3882], ["N", 0.0, 0.0, 0.3882], ["N", 0.1667, 0.3333, 0.3882], ["N", 0.3333, 0.6667, 0.3882], ["N", 0.3333, 0.1667, 0.3882], ["N", 0.5, 0.5, 0.3882], ["N", 0.6667, 0.8333, 0.3882], ["N", 0.5, 0.0, 0.3882], ["N", 0.6667, 0.3333, 0.3882], ["N", 0.8333, 0.6667, 0.3882], ["N", 0.8333, 0.1667, 0.3882], ["Ga", 0.0, 0.5, 0.3495], ["Ga", 0.1667, 0.8333, 0.3495], ["Ga", 0.0, 0.0, 0.3495], ["Ga", 0.1667, 0.3333, 0.3495], ["Ga", 0.3333, 0.6667, 0.3495], ["Ga", 0.3333, 0.1667, 0.3495], ["Ga", 0.5, 0.5, 0.3495], ["Ga", 0.6667, 0.8333, 0.3495], ["Ga", 0.5, 0.0, 0.3495], ["Ga", 0.6667, 0.3333, 0.3495], ["Ga", 0.8333, 0.6667, 0.3495], ["Ga", 0.8333, 0.1667, 0.3495], ["N", 0.1667, 0.6667, 0.3368], ["N", 0.3333, 1.0, 0.3368], ["N", 0.1667, 0.1667, 0.3368], ["N", 0.3333, 0.5, 0.3368], ["N", 0.5, 0.8333, 0.3368], ["N", 0.5, 0.3333, 0.3368], ["N", 0.6667, 0.6667, 0.3368], ["N", 0.8333, 1.0, 0.3368], ["N", 0.6667, 0.1667, 0.3368], ["N", 0.8333, 0.5, 0.3368], ["N", 0.0, 0.8333, 0.3368], ["N", 1.0, 0.3333, 0.3368], ["H", 0.3333, 1.0, 0.3166], ["H", 0.1667, 0.1667, 0.3166], ["H", 0.3333, 0.5, 0.3166], ["H", 0.5, 0.8333, 0.3166], ["H", 0.6667, 0.6667, 0.3166], ["H", 0.6667, 0.1667, 0.3166], ["H", 0.8333, 0.5, 0.3166], ["H", 0.0, 0.8333, 0.3166], ["H", 1.0, 0.3333, 0.3166], ["Ga", 0.0004, 0.5025, 0.0005], ["Ga", 0.1652, 0.8346, 0.9998], ["Ga", 0.998, 0.9959, 0.002], ["Ga", 0.1678, 0.3388, 0.9997], ["Ga", 0.3343, 0.6708, 0.0], ["Ga", 0.3306, 0.1691, 0.9984], ["Ga", 0.5017, 0.5025, 0.0005], ["Ga", 0.666, 0.8347, 0.9993], ["Ga", 0.4999, 0.0015, 0.0], ["Ga", 0.6654, 0.3315, 0.0003], ["Ga", 0.8347, 0.6686, 0.0011], ["Ga", 0.8347, 0.1684, 0.0013], ["N", 0.1663, 0.6696, 0.0129], ["N", 0.3308, 0.0035, 0.012], ["N", 0.1654, 0.1698, 0.012], ["N", 0.3351, 0.5042, 0.0128], ["N", 0.5005, 0.835, 0.0128], ["N", 0.4983, 0.3314, 0.0122], ["N", 0.6685, 0.6687, 0.0124], ["N", 0.8333, 0.0001, 0.0137], ["N", 0.6667, 0.167, 0.0129], ["N", 0.8317, 0.4984, 0.0126], ["N", 0.0009, 0.8317, 0.0141], ["N", 0.0022, 0.3377, 0.0128], ["Ga", 0.1669, 0.6675, 0.0512], ["Ga", 0.3327, 0.0007, 0.0508], ["Ga", 0.167, 0.1676, 0.0509], ["Ga", 0.3335, 0.5009, 0.0512], ["Ga", 0.5003, 0.8335, 0.0511], ["Ga", 0.4994, 0.3324, 0.051], ["Ga", 0.667, 0.6674, 0.0511], ["Ga", 0.8329, 0.9995, 0.0516], ["Ga", 0.6664, 0.1664, 0.0513], ["Ga", 0.8332, 0.4996, 0.0513], ["Ga", 0.0005, 0.8329, 0.0519], ["Ga", 0.0007, 0.3341, 0.0513], ["N", 0.0, 0.5, 0.064], ["N", 0.1667, 0.8333, 0.064], ["N", 0.0, 0.0, 0.064], ["N", 0.1667, 0.3333, 0.064], ["N", 0.3333, 0.6667, 0.064], ["N", 0.3333, 0.1667, 0.064], ["N", 0.5, 0.5, 0.064], ["N", 0.6667, 0.8333, 0.064], ["N", 0.5, 0.0, 0.064], ["N", 0.6667, 0.3333, 0.064], ["N", 0.8333, 0.6667, 0.064], ["N", 0.8333, 0.1667, 0.064], ["Ga", 0.0, 0.5, 0.1027], ["Ga", 0.1667, 0.8333, 0.1027], ["Ga", 0.0, 0.0, 0.1027], ["Ga", 0.1667, 0.3333, 0.1027], ["Ga", 0.3333, 0.6667, 0.1027], ["Ga", 0.3333, 0.1667, 0.1027], ["Ga", 0.5, 0.5, 0.1027], ["Ga", 0.6667, 0.8333, 0.1027], ["Ga", 0.5, 0.0, 0.1027], ["Ga", 0.6667, 0.3333, 0.1027], ["Ga", 0.8333, 0.6667, 0.1027], ["Ga", 0.8333, 0.1667, 0.1027], ["N", 0.1667, 0.6667, 0.1154], ["N", 0.3333, 1.0, 0.1154], ["N", 0.1667, 0.1667, 0.1154], ["N", 0.3333, 0.5, 0.1154], ["N", 0.5, 0.8333, 0.1154], ["N", 0.5, 0.3333, 0.1154], ["N", 0.6667, 0.6667, 0.1154], ["N", 0.8333, 1.0, 0.1154], ["N", 0.6667, 0.1667, 0.1154], ["N", 0.8333, 0.5, 0.1154], ["N", 0.0, 0.8333, 0.1154], ["N", 1.0, 0.3333, 0.1154], ["Ga", 0.1667, 0.6667, 0.1541], ["Ga", 0.3333, 1.0, 0.1541], ["Ga", 0.1667, 0.1667, 0.1541], ["Ga", 0.3333, 0.5, 0.1541], ["Ga", 0.5, 0.8333, 0.1541], ["Ga", 0.5, 0.3333, 0.1541], ["Ga", 0.6667, 0.6667, 0.1541], ["Ga", 0.8333, 1.0, 0.1541], ["Ga", 0.6667, 0.1667, 0.1541], ["Ga", 0.8333, 0.5, 0.1541], ["Ga", 0.0, 0.8333, 0.1541], ["Ga", 1.0, 0.3333, 0.1541], ["N", 0.0, 0.5, 0.1668], ["N", 0.1667, 0.8333, 0.1668], ["N", 0.0, 0.0, 0.1668], ["N", 0.1667, 0.3333, 0.1668], ["N", 0.3333, 0.6667, 0.1668], ["N", 0.3333, 0.1667, 0.1668], ["N", 0.5, 0.5, 0.1668], ["N", 0.6667, 0.8333, 0.1668], ["N", 0.5, 0.0, 0.1668], ["N", 0.6667, 0.3333, 0.1668], ["N", 0.8333, 0.6667, 0.1668], ["N", 0.8333, 0.1667, 0.1668], ["Ga", 0.0, 0.5, 0.2055], ["Ga", 0.1667, 0.8333, 0.2055], ["Ga", 0.0, 0.0, 0.2055], ["Ga", 0.1667, 0.3333, 0.2055], ["Ga", 0.3333, 0.6667, 0.2055], ["Ga", 0.3333, 0.1667, 0.2055], ["Ga", 0.5, 0.5, 0.2055], ["Ga", 0.6667, 0.8333, 0.2055], ["Ga", 0.5, 0.0, 0.2055], ["Ga", 0.6667, 0.3333, 0.2055], ["Ga", 0.8333, 0.6667, 0.2055], ["Ga", 0.8333, 0.1667, 0.2055], ["N", 0.1667, 0.6667, 0.2181], ["N", 0.3333, 1.0, 0.2181], ["N", 0.1667, 0.1667, 0.2181], ["N", 0.3333, 0.5, 0.2181], ["N", 0.5, 0.8333, 0.2181], ["N", 0.5, 0.3333, 0.2181], ["N", 0.6667, 0.6667, 0.2181], ["N", 0.8333, 1.0, 0.2181], ["N", 0.6667, 0.1667, 0.2181], ["N", 0.8333, 0.5, 0.2181], ["N", 0.0, 0.8333, 0.2181], ["N", 1.0, 0.3333, 0.2181], ["H", 0.3333, 1.0, 0.2383], ["H", 0.1667, 0.1667, 0.2383], ["H", 0.3333, 0.5, 0.2383], ["H", 0.5, 0.8333, 0.2383], ["H", 0.6667, 0.6667, 0.2383], ["H", 0.6667, 0.1667, 0.2383], ["H", 0.8333, 0.5, 0.2383], ["H", 0.0, 0.8333, 0.2383], ["H", 1.0, 0.3333, 0.2383], ["O", 0.7298, 0.8741, 0.6933], ["Nb", 0.9809, 0.6457, 0.9411], ["O", 0.6531, 0.297, 0.5896], ["Nb", 0.6683, 0.8496, 0.6256], ["O", 0.0611, 0.4226, 0.8411], ["Nb", 0.3321, 0.79, 0.6125], ["O", 0.0179, 0.5221, 0.9634], ["O", 0.1936, 0.6881, 0.6361], ["O", 0.297, 0.1753, 0.9609], ["O", 0.1558, 0.3469, 0.7913], ["O", 0.3345, 0.6683, 0.5895], ["O", 0.7099, 0.3384, 0.6823], ["Nb", 0.7709, 0.0067, 0.7857], ["O", 0.1347, 0.0451, 0.895], ["O", 0.2265, 0.6755, 0.7309], ["O", 0.2989, 0.9833, 0.9207], ["Nb", 0.2684, 0.2076, 0.8677], ["Nb", 0.9938, 0.673, 0.61], ["O", 0.8346, 0.5022, 0.9197], ["O", 0.8651, 0.6889, 0.5901], ["O", 0.5057, 0.8791, 0.9128], ["O", 0.5141, 0.0205, 0.8646], ["O", 0.1574, 0.8393, 0.9622], ["O", 0.2527, 0.3025, 0.8976], ["O", 0.3719, 0.8984, 0.8169], ["O", 0.8786, 0.5232, 0.6364], ["O", 0.6644, 0.1883, 0.9079], ["O", 0.8489, 0.2069, 0.5887], ["Hf", 0.3632, 0.371, 0.9402], ["O", 0.4986, 0.4855, 0.965], ["O", 0.6545, 0.8052, 0.5905], ["O", 0.7787, 0.0399, 0.6268], ["O", 0.5077, 0.9091, 0.7195], ["O", 0.8544, 0.1649, 0.9658], ["O", 0.1963, 0.381, 0.9634], ["Hf", 0.0319, 0.2154, 0.9015], ["O", 0.4209, 0.6221, 0.7031], ["O", 0.4156, 0.1361, 0.8158], ["O", 0.1705, 0.2144, 0.6349], ["O", 0.4891, 0.8231, 0.6347], ["O", 0.6793, 0.2181, 0.6395], ["Hf", 0.8614, 0.9671, 0.8442], ["O", 0.1587, 0.1222, 0.7514], ["O", 0.9406, 0.7526, 0.6886], ["O", 0.6841, 0.8539, 0.9637], ["O", 0.1035, 0.3912, 0.735], ["O", 0.6335, 0.062, 0.7891], ["Nb", 0.6669, 0.335, 0.9278], ["O", 0.7421, 0.7664, 0.6461], ["Nb", 0.1112, 0.266, 0.7579], ["O", 0.7124, 0.8897, 0.7573], ["Nb", 0.6758, 0.1626, 0.6065], ["O", 0.1837, 0.0249, 0.8479], ["O", 0.0112, 0.5182, 0.6807], ["O", 0.0133, 0.5376, 0.5902], ["O", 0.0475, 0.3846, 0.9155], ["O", 0.2566, 0.8402, 0.688], ["O", 0.9181, 0.1292, 0.8163], ["Hf", 0.8467, 0.0107, 0.9481], ["O", 0.9774, 0.0272, 0.5918], ["O", 0.4539, 0.4543, 0.5926], ["O", 0.0474, 0.8036, 0.6379], ["O", 0.8681, 0.6609, 0.9652], ["Nb", 0.3598, 0.0042, 0.8457], ["O", 0.2998, 0.0318, 0.7225], ["O", 0.7107, 0.9527, 0.8645], ["O", 0.1668, 0.3192, 0.5913], ["O", 0.0609, 0.1331, 0.9327], ["O", 0.1901, 0.8216, 0.5918], ["Nb", 0.7618, 0.7272, 0.6856], ["O", 0.3204, 0.3753, 0.7423], ["Nb", 0.3082, 0.5496, 0.7315], ["O", 0.4548, 0.1918, 0.7641], ["O", 0.0085, 0.8, 0.9153], ["Nb", 0.8733, 0.3872, 0.6587], ["Hf", 0.1521, 0.0066, 0.9392], ["O", 0.4776, 0.9951, 0.9647], ["Nb", 0.4489, 0.0359, 0.7887], ["O", 0.6686, 0.3197, 0.9633], ["Hf", 0.0835, 0.7202, 0.6702], ["Nb", 0.5517, 0.3513, 0.674], ["Nb", 0.1886, 0.5204, 0.9391], ["Hf", 0.0026, 0.1817, 0.6145], ["O", 0.4243, 0.1949, 0.8672], ["O", 0.2722, 0.3252, 0.8403], ["O", 0.6828, 0.6592, 0.7187], ["Nb", 0.3456, 0.2011, 0.7379], ["O", 0.4506, 0.2964, 0.6415], ["O", 0.7584, 0.8755, 0.8107], ["O", 0.3412, 0.5298, 0.9236], ["O", 0.0258, 0.1574, 0.8616], ["O", 0.1641, 0.6722, 0.9241], ["O", 0.8215, 0.0637, 0.9094], ["Hf", 0.3517, 0.8616, 0.9399], ["Nb", 0.0937, 0.299, 0.8282], ["O", 0.5152, 0.3507, 0.9196], ["O", 0.339, 0.9116, 0.7631], ["Nb", 0.0767, 0.8703, 0.8794], ["O", 0.9204, 0.1431, 0.7643], ["O", 0.9823, 0.9564, 0.9662], ["Nb", 0.6314, 0.0153, 0.892], ["O", 0.2133, 0.8355, 0.8658], ["O", 0.5055, 0.9922, 0.5931], ["O", 0.4407, 0.2928, 0.7037], ["O", 0.9194, 0.8339, 0.86], ["O", 0.3154, 0.6846, 0.9639], ["Hf", 0.6006, 0.785, 0.7257], ["O", 0.6235, 0.5373, 0.6719], ["Nb", 0.3277, 0.8667, 0.7236], ["O", 0.4457, 0.6614, 0.7542], ["O", 0.9582, 0.3029, 0.6422], ["O", 0.3175, 0.1565, 0.5909], ["Nb", 0.3311, 0.2939, 0.6127]]}, "definitions": "The barrier for holes is the channel's valence edge less the insulator's, and that for electrons is the insulator's conduction edge less the channel's. By our own rule, the glass's valence edge passes over one filled level for every 20 anions, which in oxides usually puts it 0.2 to 0.7 eV under the highest, and with nitrogen can put it further. Its conduction edge passes over up to as many empty levels that are spread over fewer than ten atoms.", "run_times": ["r²SCAN and HSE06 on the channel's crystal (4 atoms): 11 s on 16 vCPUs (Intel Xeon).", "melt, quench and vibrations of the glass with PET-MAD, 6 runs (97 atoms): 1,146 to 1,656 s each on 4 vCPUs (Intel Xeon).", "r²SCAN relaxation of the glass in the DFT code, 6 runs (97 atoms): 334 to 784 s each on 16 vCPUs (AMD EPYC).", "levels of the glass in the DFT code, once with HSE06 and twice with dielectric-dependent PBE0, 6 runs (97 atoms): 303 to 665 s each on 16 vCPUs (AMD EPYC, Intel Xeon).", "melt and quench of the insulator on the channel with PET-MAD, 10 runs (281 atoms): 1,244 to 2,333 s each on 16 vCPUs (AMD EPYC).", "r²SCAN relaxation of the stack in the DFT code, 10 runs (371 atoms): 464 to 2,233 s each on 16 vCPUs (AMD EPYC, Intel Xeon)."]}